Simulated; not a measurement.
{"formula": "Ba2CdZnSb2F2", "space_group": "P-4m2", "property": "relaxed structure and formation energy", "method": {"name": "r²SCAN+rVV10", "program": "dft"}, "notes": ["A learned potential took the relaxation's first steps, and DFT finished it. No distortion of lower symmetry was looked for, except any that an order of spins or orbitals brings, so the crystal may be unstable against one.", "The hull is built from a list of measured and predicted phases of these elements, in the same method. Most of those were relaxed by a learned potential and then loosely by DFT, which in a few left the potential's cell as it was.", "A label such as F1 counts that element's sites, in the structure's order.", "Our list of phases has no other structure of this formula, so none was compared.", "With spin–orbit coupling a gap in r²SCAN+rVV10 is usually too narrow, so it needn't be nearer the real one than the gap without."], "caution": "Some of these results are doubtful; see the notes after them.", "structure": {"cell": {"a": 4.517, "c": 9.668}, "sites": [["Ba", "2g", 0, 0.5, 0.3555], ["Cd", "1a", 0, 0, 0], ["Zn", "1b", 0.5, 0.5, 0], ["Sb", "2g", 0, 0.5, 0.8218], ["F", "1c", 0.5, 0.5, 0.5], ["F", "1d", 0, 0, 0.5]], "relaxed_in": "r²SCAN+rVV10", "before_relaxation": {"source": "a calculated one from the Open Quantum Materials Database", "space_group": "P-4m2", "cell": {"a": 4.542, "c": 9.706}, "sites": [["Ba", "2g", 0, 0.5, 0.3522], ["Cd", "1a", 0, 0, 0], ["Zn", "1b", 0.5, 0.5, 0], ["Sb", "2g", 0, 0.5, 0.8207], ["F", "1c", 0.5, 0.5, 0.5], ["F", "1d", 0, 0, 0.5]]}}, "values": {"formation_energy_eV_per_atom": -2.022, "energy_above_hull_meV_per_atom": 15, "cohesive_energy_eV_per_atom": 3.88, "band_gap_eV": 0.13, "gap_is_direct": true, "least_direct_gap_eV": 0.13, "density_g_per_cm3": 6.18, "volume_Å3_per_atom": 24.66, "magnetic_order": "none", "formation_energy_with_spin_orbit_eV_per_atom": -2.023, "band_gap_with_spin_orbit_eV": 0.0, "states_at_fermi_level_with_spin_orbit_per_eV_per_atom": 0.013, "dimensions_of_bonding": 3, "is_polar": false, "nearest_neighbours_Å": {"Ba–F": 2.66, "Cd–Sb": 2.84, "Zn–Sb": 2.84}, "neighbours": {"Ba": "4 F at 2.66 Å and 4 Sb at 3.62 Å", "Cd": "4 Sb at 2.84 Å and 4 Zn at 3.19 Å", "Zn": "4 Sb at 2.84 Å and 4 Cd at 3.19 Å", "Sb": "2 Cd at 2.84 Å, 2 Zn at 2.84 Å and 4 Ba at 3.62 Å", "F1": "4 Ba at 2.66 Å [FBa₄ tetrahedron, angles 106 to 117°]", "F2": "4 Ba at 2.66 Å [FBa₄ tetrahedron, angles 106 to 117°]"}, "lowest_mixture_of_other_formulas": [{"formula": "BaCdSbF", "space_group": "P4/nmm", "share_of_atoms": 0.5, "formation_energy_eV_per_atom": -2.047, "structure_is_from": "the Materials Project"}, {"formula": "BaZnSbF", "space_group": "P4/nmm", "share_of_atoms": 0.5, "formation_energy_eV_per_atom": -2.027}], "energy_above_that_mixture_meV_per_atom": 15}, "notes_on_the_results": {"notes": ["The values with spin–orbit coupling rest on a further run, with no atom moved. All the others leave it out. The states at the Fermi level that it has with the coupling are averaged over about 0.1 eV, and the mesh of k-points doesn't resolve so few.", "With a gap as narrow as this crystal's, r²SCAN+rVV10 can put the wrong valley lowest, as it does in Ge.", "Through its 4 F, Ba shares edges with 4 Ba, and corners with 4 Ba (Ba–F–Ba 117°). That count leaves out Cd, Zn and Sb.", "The formation energy is relative to bcc Ba, hcp Cd, hcp Zn, rhombohedral Sb and F₂ molecules.", "No moments survive from a start with parallel spins.", "The band gap is direct, at Γ.", "With spin–orbit coupling any gap is at most 0.03 eV.", "In r²SCAN+rVV10, a gap as narrow as this crystal's is often half the real one, or less."], "on_the_method": {"known_error": "On compounds with a large volume per atom in our tests, it missed measured formation enthalpies by 0.06 eV per atom and volumes by 1.7% on average. Its competing phases and elements may have used any of our builds. Put on one zero, their energies agreed within 0.13 meV per atom in nine of ten, but about one magnetic run in fifty ended in another state."}}, "run_times": {"relaxation_and_ground_state": ["The learned potential PET-MAD, first guess at the structure, which DFT may not use (8 atoms): 19 s on 4 vCPUs (Intel Xeon).", "r²SCAN+rVV10 single point, 6 runs (8 atoms): from 10 s (64 k-points, light settings) to 22 s (75 k-points, spin-polarised) on 4 vCPUs (Intel Xeon), summing to 98 s.", "r²SCAN+rVV10 relaxation (8 atoms, 100 k-points, 6 steps): 31 s on 4 vCPUs (Intel Xeon).", "r²SCAN+rVV10 single point with band energies, 4 runs (8 atoms, 128 k-points): from 18 s (bands at 6 k-points) to 38 s (bands at 72 k-points) on 4 vCPUs (Intel Xeon), summing to 93 s.", "r²SCAN+rVV10+SOC single point with band energies (8 atoms, 64 k-points, bands at 9 k-points): 8 s on 16 vCPUs (Intel Xeon).", "r²SCAN+rVV10+SOC single point with density of states (8 atoms, 147 k-points, 1,176-point k-mesh for the density of states): 1.8 min on 16 vCPUs (Intel Xeon).", "Together these used 47 vCPU-minutes."]}}